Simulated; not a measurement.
{"formula": "La6IrSn2", "space_group": "P-62m", "property": "relaxed structure and formation energy", "method": {"name": "r²SCAN", "program": "dft", "known_error": "On alloys and other crystals with few anions or none in our tests, it missed measured formation enthalpies by 0.05 eV per atom and volumes by 1.5% on average. Its competing phases and elements may have used any of our builds. Put on one zero, their energies agreed within 0.13 meV per atom in nine of ten, but about one magnetic run in fifty ended in another state."}, "notes": ["A learned potential took the relaxation's first steps, and DFT finished it. No distortion of lower symmetry was looked for, except any that an order of spins or orbitals brings, so the crystal may be unstable against one.", "The values with spin–orbit coupling rest on a further run, with no atom moved and the spins started along c. All the others leave it out.", "The hull is built from a list of measured and predicted phases of these elements, in the same method. Most of those were relaxed by a learned potential and then loosely by DFT, which in a few left the potential's cell as it was.", "In our tests the cohesive energies of 22 transition metals missed by 0.4 eV per atom on average, and a compound carries its elements' errors in proportion.", "The states at the Fermi level are averaged over about 0.1 eV.", "A label such as La1 counts that element's sites, in the structure's order.", "The formation energy is relative to double hcp La, fcc Ir and grey Sn.", "Our list of phases has no other structure of this formula, so none was compared.", "r²SCAN puts grey tin, the reference for Sn, about 0.1 eV per atom too far below white tin, the metal (against the real difference in Mehl et al., arXiv:2010.07168). So a metal's formation energy can be about 0.1 eV too high for each Sn atom, as our fit to measured intermetallics also finds, with a wide scatter. That changes its energy above the hull only where elemental Sn is a competing phase.", "r²SCAN can give a metal moments that are too large, or that the real one lacks, and can choose the wrong order."], "caution": "Some of these results are doubtful; see the notes after them.", "structure": {"cell": {"a": 8.669, "c": 4.398}, "sites": [["La", "3f", 0.4081, 0, 0], ["La", "3g", 0.7639, 0, 0.5], ["Ir", "1a", 0, 0, 0], ["Sn", "2d", "1/3", "2/3", 0.5]], "relaxed_in": "r²SCAN", "before_relaxation": {"source": "a calculated one from the Alexandria database", "space_group": "P-62m", "cell": {"a": 8.615, "c": 4.389}, "sites": [["La", "3f", 0.4084, 0, 0], ["La", "3g", 0.7622, 0, 0.5], ["Ir", "1a", 0, 0, 0], ["Sn", "2d", "1/3", "2/3", 0.5]]}}, "values": {"formation_energy_eV_per_atom": -0.7, "energy_above_hull_meV_per_atom": 55, "cohesive_energy_eV_per_atom": 4.84, "band_gap_eV": 0.0, "states_at_fermi_level_per_eV_per_atom": 1.03, "unenhanced_sommerfeld_coefficient_mJ_per_K2_per_mol_of_atoms": 2.43, "density_g_per_cm3": 7.33, "volume_Å3_per_atom": 31.8, "magnetic_order": "antiferromagnetic", "kind_of_order_is_decided_in_this_method": true, "net_moment_μB_per_formula_unit": 0.0, "formation_energy_with_spin_orbit_eV_per_atom": -0.7, "band_gap_with_spin_orbit_eV": 0.0, "states_at_fermi_level_with_spin_orbit_per_eV_per_atom": 1.03, "dimensions_of_bonding": 3, "is_polar": false, "nearest_neighbours_Å": {"La–Ir": 3.0, "La–Sn": 3.39}, "neighbours": {"La1": "4 Sn at 3.43 Å, 1 Ir at 3.54 Å and 6 La (4 at 3.78 and 2 at 3.79 Å)", "La2": "2 Ir at 3.00 Å (94° apart), 2 Sn at 3.39 Å and 8 La (2 at 3.54, 4 at 3.78 and 2 at 3.79 Å)", "Ir": "9 La (6 at 3.00 and 3 at 3.54 Å)", "Sn": "9 La (3 at 3.39 and 6 at 3.43 Å)"}, "lowest_mixture_of_other_formulas": [{"formula": "La5IrSn2", "space_group": "Pbam", "share_of_atoms": 0.889, "formation_energy_eV_per_atom": -0.85, "structure_is_from": "Alexandria"}, {"formula": "La", "share_of_atoms": 0.111}], "energy_above_that_mixture_meV_per_atom": 55}, "notes_on_the_results": {"notes": ["The relaxed crystal is itself among the listed phases, one from Alexandria.", "In its magnetic order, a distortion shifts atoms by up to 0.04 Å, which is averaged out in the structure that is given."]}, "run_times": {"relaxation_and_ground_state": ["The learned potential PET-MAD, first guess at the structure, which DFT may not use (9 atoms): 12 s on 4 vCPUs (AMD EPYC).", "r²SCAN single point, 6 runs: from 18 s (9 atoms, 128 k-points, light settings) to 2.5 min (18 atoms, 4×4×4 k-mesh, spin-polarised, light settings) on 4 vCPUs (AMD EPYC), summing to 8.0 min.", "r²SCAN single point, 5 runs (18 atoms, spin-polarised, light settings): from 20 s to 2.7 min (both of those: 64 k-points) on 16 vCPUs (AMD EPYC), summing to 6.7 min.", "r²SCAN relaxation, 4 runs (spin-polarised): from 41 s (9 atoms, 225 k-points, 5 steps) to 3.6 min (18 atoms, 72 k-points, 4 steps) on 16 vCPUs (AMD EPYC), summing to 8.7 min.", "r²SCAN single point with band energies (18 atoms, 198 k-points, bands at 150 k-points, spin-polarised): 3.4 min on 16 vCPUs (AMD EPYC).", "r²SCAN single point with density of states (18 atoms, 32 k-points, 256-point k-mesh for the density of states, spin-polarised): 88 s on 16 vCPUs (AMD EPYC).", "r²SCAN+SOC single point with density of states (18 atoms, 32 k-points, 256-point k-mesh for the density of states): 6.2 min on 16 vCPUs (AMD EPYC).", "Together these used 7.6 vCPU-hours."]}}